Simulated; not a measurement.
{"material": "amorphous SiO₂/largely crystalline HfO₂ with an oxide layer of 75% Mo and 25% In", "family": "dipole layers between amorphous silica and largely crystalline hafnia", "design": {"dopant": "Mo", "codopant": "In", "share": 25}, "added_cations_1e14_per_cm2": {"In": 1.81, "Mo": 5.44}, "method": "Learned potentials made this structure. NEP89 quenched the two films, and PET-MAD relaxed them, and then, with every mass set to 25 u, melted the middle of the stack at 5000 K, held it at 3200 K for 4.5 ps, cooled it to 1400 K in 9 ps and then to 100 K, and relaxed it. r²SCAN at 500 eV (PAW, Γ point, dipole correction) then relaxed it for up to 12 steps, towards 0.12 eV/Å. Atoms tagged 0 stayed where the potentials put them, and those tagged 2 moved as one body. The undoped stacks' and crystalline oxides' values were calculated beforehand in the DFT code, with the same PAW files. A threshold shift is the vacuum step of a blank, which is the same stack with a layer of HfO₂, less this stack's.", "check_against_measurements": "This method missed its check: for six elements, differences between mean shifts were 0.32 V off, where 0.25 was allowed and predicting no change gives 0.44. That supports a large change's direction, and not its size. The other quantities are unchecked. No measured shift was compared for In. No measured shift was compared for Mo.", "limits": "There is no silicon channel, gate metal or fixed charge, and the layer was put at the interface by hand. The potentials have no explicit long-range electrostatics. PET-MAD's energies favour large dipoles more than r²SCAN's do, so it probably exaggerates differences between layers. The slab's free faces can set its gap. The melt's height is fixed by an assumed volume for each oxide, which the added thickness mostly repeats.", "note": "This is one small glass. Its step scatters from glass to glass by 0.6 to 1.2 V, depending on the layer, so only the mean of many is a prediction. A state's shares are as the DFT code divides it among the atoms, and another division would give other shares.", "zero_of_the_shifts": "The blank only adds HfO₂ to HfO₂, which should shift nothing, yet its vacuum step lies 0.26 ± 0.05 V from that of the stack with no layer, for an unknown cause. So the zero of these shifts is unsure by about that much, and those from the blank were mostly more negative than the measured ones.", "threshold_shift_of_all_cells_V": {"mean": -0.289, "standard_error": 0.073, "cells": 125, "mean_from_the_stack_with_no_layer": -0.028}, "r2SCAN": {"vacuum_step_hafnia_less_silica_eV": -2.246, "slab_gap_eV": 1.767, "highest_filled_state_shares": {"O": 0.96, "Si": 0.04, "Hf": 0.0, "Mo": 0.0, "In": 0.0}, "lowest_empty_state_shares": {"O": 0.39, "Si": 0.0, "Hf": 0.04, "Mo": 0.57, "In": 0.0}, "threshold_shift_V": 0.745, "largest_force_left_eV_per_angstrom": 0.477, "dopants": {"In": {"effective_coordination_number": 4.67, "oxygen_bond_angstrom": 2.1, "share_of_its_oxygens_on_Si": 0.22, "share_of_its_oxygens_on_Hf": 0.22}, "Mo": {"effective_coordination_number": 4.11, "oxygen_bond_angstrom": 1.794, "share_of_its_oxygens_on_Si": 0.12, "share_of_its_oxygens_on_Hf": 0.52}}, "Si_O_Si_bridges": 44, "oxygens_on_one_Si": 8, "O_O_bonds": 0}, "structure_from_the_learned_potentials": {"cell_angstrom": [10.5, 10.5, 31.0], "elements": "O Si O O O O Si O O O Si O O O Si O O Si O Si O Si O O O Si O Si Si O Si Si O O O O Si O O O O O Si O O O O O Si Si Si Si O O O O O O O O Si O O Si Si Si O O Si O Si O O Hf O Hf Hf Hf Hf O Hf O Hf Hf O O Hf O Hf O Hf O Hf O O Hf O O O Hf O Hf O O O O O O O O O O Hf O O O O O O O O O O O Hf Hf Hf O Hf O O Hf O O O O Hf O Hf O Hf O O O O O Mo O O In O Mo O O O O O O Mo Mo O In O Mo O O O O O Mo O O O", "tags": "01010000100110100100010101110100001000111101111011010101101111101001001111221122122112121211222211111221222112212122211112221221111212111222212111111111111111111111111111111", "positions_angstrom": [[2.121, 7.28, 5.448], [7.87, 9.983, 11.68], [10.264, 1.556, 8.182], [7.028, 2.907, 12.506], [2.691, 8.242, 7.937], [8.355, 8.876, 7.002], [4.831, 10.38, 6.331], [0.05, 10.174, 6.222], [5.432, 1.613, 10.866], [6.27, 8.581, 8.57], [0.687, 0.964, 6.959], [3.322, 2.348, 12.291], [0.93, 3.113, 10.428], [10.127, 7.461, 5.819], [3.384, 8.989, 13.084], [0.096, 8.623, 8.234], [5.405, 4.219, 6.597], [4.95, 5.78, 10.388], [1.073, 3.748, 7.787], [0.381, 2.865, 8.942], [3.674, 9.359, 5.753], [8.465, 4.638, 9.89], [3.021, 3.514, 5.924], [7.834, 8.745, 10.623], [0.8, 4.905, 5.464], [5.994, 4.094, 12.876], [6.809, 5.348, 13.537], [3.495, 2.789, 13.848], [0.868, 6.426, 6.031], [5.295, 4.665, 11.522], [1.425, 3.586, 6.212], [3.498, 0.993, 8.554], [4.831, 1.484, 5.857], [4.603, 10.494, 7.924], [7.942, 0.938, 10.925], [6.742, 6.724, 6.84], [9.913, 8.779, 6.772], [4.023, 2.496, 8.156], [3.086, 0.915, 10.077], [1.297, 5.413, 11.908], [6.55, 10.057, 12.644], [7.867, 6.197, 9.583], [6.857, 8.356, 7.084], [3.37, 5.976, 10.454], [2.651, 7.773, 12.293], [9.493, 3.894, 8.91], [5.736, 7.155, 10.762], [1.055, 6.288, 7.65], [2.146, 6.634, 11.257], [6.979, 7.64, 9.83], [1.317, 7.613, 8.54], [6.144, 9.311, 14.043], [0.813, 2.128, 5.809], [2.364, 9.499, 14.228], [2.126, 0.716, 7.701], [4.984, 3.431, 13.955], [0.162, 3.175, 12.878], [6.137, 9.443, 6.088], [7.278, 3.479, 10.037], [1.266, 7.37, 10.119], [3.968, 1.155, 11.407], [9.35, 4.776, 11.263], [1.205, 5.128, 16.101], [5.452, 5.758, 7.211], [6.945, 2.222, 11.029], [3.242, 7.932, 6.419], [4.287, 6.706, 6.604], [3.809, 10.239, 12.153], [4.372, 2.923, 6.613], [5.309, 5.519, 8.817], [0.314, 4.121, 11.615], [7.326, 8.217, 14.305], [6.868, 0.503, 19.037], [9.65, 5.746, 21.448], [2.627, 3.429, 23.531], [4.377, 4.843, 24.017], [5.872, 0.481, 17.168], [3.913, 3.368, 18.298], [4.377, 10.09, 24.031], [6.132, 5.955, 23.737], [6.239, 3.939, 20.983], [9.626, 3.425, 23.535], [0.877, 4.84, 24.017], [2.602, 8.929, 21.371], [2.164, 10.248, 19.514], [2.627, 0.703, 23.735], [9.677, 8.906, 21.395], [4.376, 8.716, 25.502], [9.216, 8.858, 14.424], [7.873, 3.468, 25.49], [2.944, 8.76, 17.968], [2.64, 7.734, 19.664], [9.628, 2.174, 25.119], [2.626, 8.677, 23.547], [4.374, 3.471, 25.488], [0.878, 10.088, 24.031], [4.528, 1.848, 17.195], [5.976, 5.837, 20.526], [7.632, 1.813, 17.068], [2.513, 5.9, 20.949], [5.454, 2.01, 21.406], [7.879, 4.841, 24.021], [0.877, 6.275, 25.548], [0.793, 7.407, 21.461], [4.378, 1.032, 25.547], [6.124, 3.43, 23.533], [6.125, 8.678, 23.547], [2.525, 3.944, 14.42], [8.336, 7.376, 21.506], [0.878, 1.031, 25.549], [0.88, 3.469, 25.488], [10.069, 5.538, 19.652], [2.628, 7.422, 25.126], [1.332, 2.056, 21.142], [7.883, 6.274, 25.551], [9.627, 0.698, 23.74], [6.129, 0.703, 23.737], [9.526, 3.524, 17.869], [4.09, 4.282, 21.724], [4.673, 9.486, 17.765], [3.915, 7.224, 21.773], [9.628, 5.953, 23.733], [9.625, 8.674, 23.546], [4.377, 6.276, 25.546], [6.28, 0.187, 20.863], [7.876, 10.088, 24.033], [6.128, 2.179, 25.118], [0.885, 1.969, 15.793], [3.485, 2.25, 21.793], [7.987, 10.142, 21.817], [9.571, 6.895, 14.342], [2.628, 2.179, 25.117], [7.954, 4.711, 21.924], [2.626, 5.955, 23.732], [4.133, 4.677, 16.659], [5.559, 3.69, 19.138], [6.058, 7.374, 21.601], [7.878, 1.029, 25.552], [9.629, 7.421, 25.126], [0.878, 8.716, 25.502], [6.129, 7.424, 25.128], [4.05, 10.389, 21.847], [7.873, 8.715, 25.504], [2.552, 4.944, 19.182], [0.069, 10.371, 14.703], [10.108, 6.869, 17.362], [3.042, 5.656, 15.688], [7.345, 6.208, 16.215], [1.006, 4.892, 21.92], [0.644, 5.019, 18.077], [7.55, 7.616, 18.447], [9.061, 8.162, 17.922], [1.622, 2.647, 18.228], [4.748, 8.537, 13.822], [8.866, 9.23, 16.467], [9.119, 9.672, 12.642], [6.122, 10.336, 15.296], [9.81, 8.984, 19.381], [8.105, 5.827, 14.761], [1.41, 1.429, 19.502], [5.748, 8.861, 20.466], [0.421, 3.698, 14.764], [0.894, 9.956, 21.915], [1.637, 0.423, 15.311], [3.805, 6.168, 14.289], [1.833, 10.131, 16.901], [8.93, 4.326, 15.125], [3.361, 2.056, 19.837], [3.159, 1.412, 14.671], [8.587, 2.208, 18.504], [10.073, 1.151, 19.051], [7.873, 2.84, 19.988], [2.849, 7.211, 16.676]]}, "structure_after_r2SCAN": {"cell_angstrom": [10.5, 10.5, 31.0], "elements": "O Si O O O O Si O O O Si O O O Si O O Si O Si O Si O O O Si O Si Si O Si Si O O O O Si O O O O O Si O O O O O Si Si Si Si O O O O O O O O Si O O Si Si Si O O Si O Si O O Hf O Hf Hf Hf Hf O Hf O Hf Hf O O Hf O Hf O Hf O Hf O O Hf O O O Hf O Hf O O O O O O O O O O Hf O O O O O O O O O O O Hf Hf Hf O Hf O O Hf O O O O Hf O Hf O Hf O O O O O Mo O O In O Mo O O O O O O Mo Mo O In O Mo O O O O O Mo O O O", "tags": "01010000100110100100010101110100001000111101111011010101101111101001001111221122122112121211222211111221222112212122211112221221111212111222212111111111111111111111111111111", "positions_angstrom": [[2.121, 7.28, 5.448], [7.945, 9.928, 11.757], [10.264, 1.556, 8.182], [7.088, 2.892, 12.541], [2.691, 8.242, 7.937], [8.355, 8.876, 7.002], [4.831, 10.38, 6.331], [0.05, 10.174, 6.222], [5.492, 1.589, 10.909], [6.27, 8.581, 8.57], [0.687, 0.964, 6.959], [3.35, 2.164, 12.398], [0.907, 3.074, 10.448], [10.127, 7.461, 5.819], [3.475, 8.929, 13.001], [0.096, 8.623, 8.234], [5.405, 4.219, 6.597], [4.978, 5.77, 10.39], [1.073, 3.748, 7.787], [0.381, 2.865, 8.942], [3.674, 9.359, 5.753], [8.486, 4.62, 9.921], [3.021, 3.514, 5.924], [7.898, 8.709, 10.672], [0.8, 4.905, 5.464], [6.051, 4.087, 12.88], [6.846, 5.322, 13.576], [3.578, 2.694, 13.917], [0.868, 6.426, 6.031], [5.366, 4.659, 11.521], [1.425, 3.586, 6.212], [3.498, 0.993, 8.554], [4.831, 1.484, 5.857], [4.603, 10.494, 7.924], [7.998, 0.89, 11.017], [6.742, 6.724, 6.84], [9.913, 8.779, 6.772], [4.023, 2.496, 8.156], [3.115, 0.94, 10.086], [1.307, 5.388, 11.903], [6.611, 9.916, 12.695], [7.874, 6.177, 9.616], [6.857, 8.356, 7.084], [3.393, 5.918, 10.464], [2.71, 7.704, 12.287], [9.507, 3.904, 8.916], [5.747, 7.157, 10.763], [1.055, 6.288, 7.65], [2.165, 6.588, 11.244], [7.003, 7.642, 9.845], [1.317, 7.613, 8.54], [6.229, 9.128, 14.072], [0.813, 2.128, 5.809], [2.44, 9.573, 14.067], [2.126, 0.716, 7.701], [5.027, 3.418, 13.938], [0.228, 3.178, 12.949], [6.137, 9.443, 6.088], [7.33, 3.426, 10.069], [1.296, 7.357, 10.12], [4.034, 1.083, 11.403], [9.359, 4.734, 11.303], [1.343, 5.084, 16.205], [5.452, 5.758, 7.211], [7.008, 2.184, 11.077], [3.242, 7.932, 6.419], [4.287, 6.706, 6.604], [3.968, 10.093, 12.007], [4.372, 2.923, 6.613], [5.309, 5.519, 8.817], [0.329, 4.084, 11.653], [7.355, 7.958, 14.284], [7.175, 0.383, 19.159], [10.055, 5.736, 21.478], [3.03, 3.418, 23.638], [4.78, 4.832, 24.124], [6.323, 0.224, 17.262], [4.279, 3.164, 18.264], [4.78, 10.079, 24.138], [6.534, 5.944, 23.844], [6.67, 3.908, 20.959], [10.029, 3.414, 23.642], [1.28, 4.83, 24.124], [3.08, 8.86, 21.475], [2.566, 10.095, 19.605], [3.03, 0.692, 23.842], [10.004, 8.925, 21.505], [4.779, 8.706, 25.61], [9.21, 8.837, 14.586], [8.276, 3.457, 25.597], [3.337, 8.582, 18.063], [3.123, 7.591, 19.819], [10.031, 2.164, 25.226], [3.029, 8.666, 23.654], [4.776, 3.46, 25.595], [1.281, 10.078, 24.138], [5.055, 1.651, 17.29], [6.154, 5.795, 20.699], [8.165, 1.507, 17.113], [3.203, 5.692, 21.017], [5.89, 2.021, 21.474], [8.282, 4.83, 24.128], [1.279, 6.264, 25.655], [0.793, 7.422, 21.266], [4.78, 1.021, 25.655], [6.527, 3.42, 23.64], [6.527, 8.667, 23.655], [2.573, 3.83, 14.486], [8.633, 7.373, 21.657], [1.28, 1.02, 25.656], [1.283, 3.458, 25.595], [10.166, 5.11, 19.723], [3.03, 7.411, 25.234], [1.823, 1.998, 21.245], [8.285, 6.264, 25.658], [10.03, 0.687, 23.847], [6.532, 0.692, 23.844], [10.04, 3.407, 17.657], [4.475, 4.194, 21.808], [5.082, 9.257, 17.862], [4.291, 7.206, 21.985], [10.031, 5.942, 23.84], [10.028, 8.664, 23.653], [4.78, 6.265, 25.654], [6.627, 0.136, 20.978], [8.278, 10.078, 24.14], [6.53, 2.168, 25.225], [0.924, 1.746, 15.692], [3.9, 2.143, 21.887], [8.305, 10.169, 21.973], [9.665, 6.928, 14.579], [3.031, 2.168, 25.224], [8.304, 4.719, 22.013], [3.029, 5.944, 23.839], [4.316, 4.451, 16.612], [5.81, 3.745, 19.181], [6.533, 7.325, 21.749], [8.28, 1.019, 25.66], [10.032, 7.41, 25.234], [1.28, 8.705, 25.61], [6.532, 7.413, 25.235], [4.441, 10.404, 21.939], [8.275, 8.704, 25.611], [2.891, 4.801, 19.23], [0.29, 9.855, 15.256], [10.823, 7.195, 17.796], [3.181, 5.497, 15.755], [7.392, 6.099, 16.298], [1.502, 5.036, 21.965], [0.992, 5.149, 18.251], [8.124, 7.103, 18.725], [9.332, 8.116, 18.137], [2.142, 2.364, 18.21], [4.764, 8.479, 13.874], [8.681, 8.999, 16.675], [9.167, 9.691, 12.807], [6.378, 10.127, 15.338], [9.75, 9.217, 19.506], [8.121, 5.859, 14.811], [1.885, 1.307, 19.604], [6.077, 8.797, 20.637], [0.477, 3.614, 14.88], [1.324, 9.849, 22.024], [1.871, 0.266, 15.412], [3.808, 6.08, 14.313], [2.399, 10.087, 16.98], [9.016, 4.37, 15.081], [3.82, 1.917, 19.922], [3.355, 1.375, 14.861], [9.101, 2.183, 18.441], [10.533, 1.189, 19.221], [8.237, 2.92, 19.785], [3.165, 7.009, 16.825]]}, "run_times": ["melt and quench of 2 cells with the learned potential PET-MAD, 64 runs (173 atoms): 3,303 to 6,552 s each on 4 vCPUs (AMD EPYC).", "r²SCAN relaxation, 128 runs (173 atoms): 122 to 1,024 s each on 16 vCPUs (AMD EPYC, Intel Xeon).", "HSE06 single point, 3 runs (173 atoms): 577 to 1,211 s each on 16 vCPUs (AMD EPYC, Intel Xeon)."]}